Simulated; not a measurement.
{"formula": "LuAlO3", "space_group": "Imma", "property": "orbital make-up of the electronic states", "method": {"name": "r²SCAN, with Löwdin's projections of the states", "program": "our DFT code", "known_error": "In our tests on 61 crystals, our DFT code and VASP agreed within 0.05 eV on a centre and 1 point on a share nine times in ten, but another choice of orbitals often changes a share by 10 to 60% of itself, and typically moves a centre by 0.1 eV, or by 0.3 for an early metal's d and 0.7 for a metal's p."}, "notes": ["Our DFT code projects the states on free atoms' orbitals, made orthogonal by Löwdin's method, and our own script averages over energy, so counts and shares are approximate.", "A shell's centre is the mean energy of the middle 80% of its filled states, over all its element's atoms, and its marks are the means around their 10% and 90% points. Its count includes its share of the bonds, so a formally empty shell has one too.", "What a shell has below the lowest energy that is counted, as in the 2s bands of N, O and F, is left out, so its count can be short.", "Energies are from the valence-band top, and states are counted down to −12 eV. A shell may have gaps between its marks, so its centre is a mean and needn't be a level. Weight in a distant band can pull a mark far out, and the centre too.", "The shares of the highest filled and the lowest empty state are means over any states that are degenerate with them. Those within 0.3 eV can differ, since a flatter band nearby can outweigh that state.", "The rest of the states lies in shells that aren't named, such as most elements' outer s, or in no orbital, as between the atoms. Most metals' empty p shells aren't projected on, so their neighbours' counts and shares take in part of that weight.", "The d shell of Lu is wide enough to take in part of the neighbours' states, so its weight in the filled states can be too high.", "r²SCAN puts Lu's filled 4f levels too high, so their centre is too shallow, and their share of the highest filled states can be too high.", "These states are calculated without spin–orbit coupling, which would split Lu 4f.", "The remaining notes are on the crystal's structure and ground state.", "The gap in r²SCAN is typically 20 to 30% too narrow, by our tests."], "caution": "The crystal's structure or ground state is in some doubt; see the notes after the results.", "values": {"filled_shells": {"Lu 5d": {"electrons_per_atom": 1.2, "centre_eV": -2.86, "lower_mark_eV": -5.2, "upper_mark_eV": -0.7}, "Lu 4f": {"electrons_per_atom": 14.0, "centre_eV": -2.08, "lower_mark_eV": -2.4, "upper_mark_eV": -1.6}, "Al 3p": {"electrons_per_atom": 0.7, "centre_eV": -4.0, "lower_mark_eV": -5.6, "upper_mark_eV": -1.8}, "O 2p": {"electrons_per_atom": 5.1, "centre_eV": -2.35, "lower_mark_eV": -5.0, "upper_mark_eV": -0.5}}, "shares_within_0.3_eV_of_the_valence_band_top_percent": {"O 2p": 91, "Lu 4f": 5, "Lu 5d": 3, "the rest": 2}, "shares_within_0.3_eV_of_the_conduction_band_bottom_percent": {"Lu 5d": 72, "O 2p": 7, "the rest": 21}, "shares_of_the_highest_filled_state_percent": {"O 2p": 97, "Lu 4f": 1, "the rest": 1}, "shares_of_the_lowest_empty_state_percent": {"Lu 5d": 69, "O 2p": 6, "the rest": 25}}, "structure": {"cell": {"a": 5.167, "b": 7.413, "c": 5.179}, "sites": [["Lu", "4e", 0, 0.25, 0.48], ["Al", "4a", 0, 0, 0], ["O", "4e", 0, 0.25, 0.8997], ["O", "8g", 0.25, 0.0557, 0.25]], "relaxed_in": "r²SCAN", "starting_structure": "a guess, made by putting other elements into another crystal's structure, and relaxing or resizing it with learned potentials"}, "ground_state": {"method": "r²SCAN", "program": "our DFT code", "energy_above_hull_meV_per_atom": 57, "magnetic_order": "none"}, "notes_on_the_results": {"notes": ["The remaining notes are on the crystal's structure and ground state.", "Another structure of this formula, one from the Materials Project in space group Pnma, lies 50 meV per atom below the crystal."]}, "run_times": {"this_property": ["Our DFT code, r²SCAN single point with density of states (10 atoms, 7×7×7 k-mesh, 15×15×15 k-mesh for the density of states): 16 s on 16 vCPUs (AMD EPYC)."]}}